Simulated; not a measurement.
{"formula": "Mg3N2", "space_group": "Ia-3", "property": "point defect", "of": {"defect": "Li on Mg's site"}, "method": {"name": "DD-RSH-CAM supercell at one k-point, with the atoms held where r²SCAN left them after a search in PBEsol, and corrected for its size", "program": "VASP 6.6.1, with our DFT code for the band gap and the permittivities, and pydefect 0.10.1 for the correction", "known_error": "Four deep acceptors' levels were 0.4 to 1.2 eV deeper than measured."}, "notes": ["Charges from +1 to −1 were calculated, in a supercell of 80 atoms whose images lie 9.9 Å apart. There, at one mean-value k-point, away from Γ, VASP relaxed six defect structures with PBEsol, and then, with r²SCAN, the best at each charge that the defect held. A relaxation stops, often at its first step in the second functional, once it is predicted to gain under 4 meV more in the first or 8 meV in the second, and that gain is counted. One that runs out of steps may have up to 50 meV left. The size correction (after Kumagai and Oba) uses a static permittivity of 9.7.", "Only the nearest neighbours are listed, so longer bonds may be left out.", "The remaining notes are on the crystal's structure and ground state.", "The gap in r²SCAN is typically 20 to 30% too narrow, by our tests."], "values": {"host_band_gap_eV": 3.34, "stable_charges": [0, -1], "further_charges_may_be_stable": true, "transition_levels": [{"charges": "0/-1", "above_valence_band_eV": 1.33, "below_conduction_band_eV": 2.02}]}, "structure": {"cell": {"a": 9.932}, "sites": [["Mg", "48e", 0.0978, 0.139, 0.6323], ["N", "8a", 0, 0, 0], ["N", "24d", 0.2808, 0, 0.25]], "relaxed_in": "r²SCAN", "starting_structure": "a calculated one from the Materials Project"}, "ground_state": {"method": "r²SCAN", "program": "our DFT code", "energy_above_hull_meV_per_atom": 0, "magnetic_order": "none"}, "notes_on_the_results": {"notes": ["VASP then ran DD-RSH-CAM on three of the defect's structures and on the perfect cell, with the atoms held. Those are the states that were stable in r²SCAN or might become so, and the hybrid hasn't tested any other charge. The valence-band top is the perfect cell's highest level, moved by r²SCAN's step from its k-point to the true top, and the gap of 3.3 eV is DD-RSH-CAM's by our DFT code. DD-RSH-CAM's share of exact exchange falls from 100% at short range to 20% at long range, which is the inverse of the crystal's electronic permittivity, and is half way between at 0.4 Å.", "As the Fermi level rises through the gap, the defect's charge goes from 0 to −1. (0/−1) lies 1.33 eV above the valence-band top and 2.02 eV below the conduction-band bottom. No positive state was found to be stable in the gap (but no starting structure put a second hole into the first one's distortion).", "Counting from the valence-band top, the study from r²SCAN's energies, in HSE06's gap of 2.8 eV, has (0/−1) at 0.88 eV. That puts (0/−1) 1.88 eV below HSE06's conduction-band bottom. That study's energy at a charge of 0 isn't plain r²SCAN's, whose self-interaction tends to spread a carrier. The trapped hole's energy is taken from its orbital, as calculated in the same structure without that carrier.", "At a charge of −1, it has 4 N at 2.11 to 2.26 Å, where Mg had 4 N at 2.08 to 2.17 Å. At a charge of 0, with one unpaired electron and 68% of the atoms' spin on one N, it has 3 N at 2.05 to 2.17 Å, where Mg had 4 N at 2.08 to 2.17 Å.", "With self-interaction taken out, the study in r²SCAN traps a hole 0.88 eV from the valence-band top, at a charge of 0. Methods can differ by half an eV or more on such a carrier, even on one structure."]}, "run_times": {"this_property": ["Our DFT code, r²SCAN DFPT permittivity and Born charges with their ground state (40 atoms, 32 k-points, 32-point k-mesh for the density and further k-points of its own for the field's response): 37 s on 16 vCPUs (AMD EPYC).", "Our DFT code, RPA@r²SCAN dielectric matrix at one q-point with its ground state (40 atoms, 1 k-point, 2,043 empty bands, 150 eV screening cutoff): 60 s on 16 vCPUs (AMD EPYC).", "Our DFT code, DD-RSH-CAM single point (40 atoms, 3×3×3 k-mesh): 71 s on 16 vCPUs (AMD EPYC).", "Our DFT code, DD-RSH-CAM's screened stand-in single point with band energies (40 atoms, 3×3×3 k-mesh, bands at 1 k-point): 87 s on 16 vCPUs (AMD EPYC).", "Our DFT code, r²SCAN single point (40 atoms, 3×3×3 k-mesh): 6 s on 4 vCPUs (Intel Xeon).", "Our DFT code, HSE06 single point with band energies (40 atoms, 3×3×3 k-mesh, bands at 1 k-point): 51 s on 16 vCPUs (AMD EPYC).", "Our DFT code, r²SCAN single point with band energies (40 atoms, 32 k-points, bands at 4 k-points): 11 s on 4 vCPUs (Intel Xeon).", "Our DFT code, r²SCAN DFPT Γ-point phonons, permittivity and Born charges with their ground state (40 atoms, 32 k-points, 32-point k-mesh for the density and further k-points of its own for the field's response): 98 s on 16 vCPUs (AMD EPYC).", "pydefect, finite-size charge corrections, 13 runs: 2 to 6 s each on 4 vCPUs, summing to 43 s.", "Its runs, timed or not, include those on the perfect crystal, and the semilocal search for the defect's structures."]}}